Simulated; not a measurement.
{"formula": "Pd5AuIn2", "space_group": "Pbam", "property": "electric field gradients and quadrupole couplings", "method": {"name": "r²SCAN", "program": "our DFT code", "known_error": "These runs use's own PAW data, which differ from the ground state's."}, "notes": ["The gradients are for atoms at rest. Vzz is the tensor's principal value of largest size. A coupling is the size of eQVzz/h, for the isotope's tabulated quadrupole moment Q (Stone, IAEA, INDC(NDS)-0833, 2021). A site's number counts its element's sites in the structure's order.", "Spin–orbit coupling is left out, which can move the gradients at and beside Au and In. In our tests it moved some heavy elements' by next to nothing, and Bi's in Bi₂Se₃ by over half."], "caution": "Some of these results are doubtful; see the notes after them.", "structure": {"cell": {"a": 5.651, "b": 11.284, "c": 4.098}, "sites": [["Pd", "2a", 0, 0, 0], ["Pd", "4g", 0.0286, 0.2516, 0], ["Pd", "4h", 0.2323, 0.6221, 0.5], ["Au", "2c", 0, 0.5, 0], ["In", "4h", 0.223, 0.8688, 0.5]], "relaxed_in": "r²SCAN", "starting_structure": "a calculated one from the Alexandria database"}, "values": {"sites": {"Pd1": {"Vzz_1e21_V_per_m2": -6.49, "asymmetry": 0.13, "isotope": "105Pd", "quadrupole_coupling_size_MHz": 104, "highest_NQR_line_MHz": 30.9}, "Pd2": {"Vzz_1e21_V_per_m2": -5.9, "asymmetry": 0.0, "isotope": "105Pd", "quadrupole_coupling_size_MHz": 94.2, "highest_NQR_line_MHz": 28.3}, "Pd3": {"Vzz_1e21_V_per_m2": -6.6, "asymmetry": 0.03, "isotope": "105Pd", "quadrupole_coupling_size_MHz": 105, "highest_NQR_line_MHz": 31.6}, "Au": {"Vzz_1e21_V_per_m2": -12.5, "asymmetry": 0.18, "Vzz_axis": "at 47° to its shortest bond (to Pd)", "isotope": "197Au", "quadrupole_coupling_size_MHz": 166, "highest_NQR_line_MHz": 83.3}, "In": {"Vzz_1e21_V_per_m2": -1.82, "asymmetry": 0.64, "isotope": "115In", "quadrupole_coupling_size_MHz": 33.9, "highest_NQR_line_MHz": 5.46}}}, "ground_state": {"method": "r²SCAN", "program": "our DFT code", "energy_above_hull_meV_per_atom": 6, "magnetic_order": "none"}, "notes_on_the_results": {"notes": ["By Löwdin's projections in our DFT code, Au's d orbitals hold 9.68 electrons, and dxy + dx²−y² − (dxz + dyz)/2 − dz² is −0.03, with z along the axis of Vzz. These counts move charge from anions to cations, so they compare only between sites with like neighbours, and to about 0.03 electron. A positive imbalance makes Vzz more positive, but uneven p orbitals, which aren't counted, often outweigh it.", "The gradient at Pd1, Pd2 and Pd3 is what is left of large parts that cancel. In our repeats of gradients over 0.3 × 10²¹ V/m² that passed our other checks, our DFT code's and VASP's sizes differed by over a quarter at 3 of 36 sites of Pd.", "The gradient at Au is less sure than the known error says. Those of linear gold(I) were 11 to 38% too small, and those of square-planar gold(III) up to 1.9 mm/s off, most of all where the measured one is near zero.", "At Pd1, Pd2, Pd3 and In, a coarser mesh of k-points may change the gradient by up to a quarter, or by 0.04 × 10²¹ V/m² where it is small."]}, "run_times": {"this_property": ["Our DFT code, r²SCAN single point with electric field gradients (16 atoms, 704 k-points): 2.3 min on 4 vCPUs (Intel Xeon).", "Our DFT code, r²SCAN single point with electric field gradients on a coarser k-mesh as a check (16 atoms, 378 k-points): 51 s on 4 vCPUs (Intel Xeon).", "Our DFT code, r²SCAN single point (16 atoms, 378 k-points): 35 s on 16 vCPUs (Intel Xeon).", "Together these used 22 vCPU-minutes."]}}